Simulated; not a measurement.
{"formula": "CsCe(SeO4)2", "space_group": "P-3", "property": "relaxed structure and formation energy", "method": {"name": "r²SCAN", "program": "dft", "known_error": "On oxides and halides in our tests, it missed measured formation enthalpies by 0.07 eV per atom and volumes by 1% on average. Its competing phases and elements may have used any of our builds. Put on one zero, their energies agreed within 0.13 meV per atom in nine of ten, but about one magnetic run in fifty ended in another state."}, "notes": ["A learned potential took the relaxation's first steps, and DFT finished it. No distortion of lower symmetry was looked for, except any that an order of spins or orbitals brings, so the crystal may be unstable against one.", "The hull is built from a list of measured and predicted phases of these elements, in the same method. Most of those were relaxed by a learned potential and then loosely by DFT, which in a few left the potential's cell as it was.", "A label such as O1 counts that element's sites, in the structure's order.", "The formation energy is relative to bcc Cs, fcc Ce, trigonal Se and O₂ molecules.", "Our list of phases has no other structure of this formula, so none was compared.", "r²SCAN leaves the 4f electron of trivalent Ce at the Fermi level, which can make an insulator a metal. A partly filled 4f shell has several states in r²SCAN, and a calculation can end in one that is up to 0.1 eV per atom above the lowest.", "Its gap is called direct or indirect in the zone of the magnetic cell, which is twice as large as the crystal's primitive cell and folds its bands.", "r²SCAN can choose the wrong magnetic order, or give one to a crystal that really has none.", "The moment on Ce is the spin alone, without the orbital moment, which opposes the spin and is usually larger."], "caution": "Some of these results are doubtful; see the notes after them.", "structure": {"cell": {"a": 5.579, "c": 9.022}, "sites": [["Cs", "1a", 0, 0, 0], ["Ce", "1b", 0, 0, 0.5], ["Se", "2d", "1/3", "2/3", 0.2705], ["O", "2d", "1/3", "2/3", 0.0915], ["O", "6g", 0.0872, 0.3669, 0.336]], "relaxed_in": "r²SCAN", "before_relaxation": {"source": "a calculated one from the Alexandria database", "space_group": "P-3", "cell": {"a": 5.763, "c": 9.141}, "sites": [["Cs", "1a", 0, 0, 0], ["Ce", "1b", 0, 0, 0.5], ["Se", "2d", "1/3", "2/3", 0.2744], ["O", "2d", "1/3", "2/3", 0.0944], ["O", "6g", 0.1125, 0.3597, 0.3397]]}}, "values": {"formation_energy_eV_per_atom": -1.67, "energy_above_hull_meV_per_atom": 28, "cohesive_energy_eV_per_atom": 4.37, "band_gap_eV": 1.16, "gap_is_direct": true, "least_direct_gap_eV": 1.16, "density_g_per_cm3": 3.82, "volume_Å3_per_atom": 20.27, "magnetic_order": "antiferromagnetic", "kind_of_order_is_decided_in_this_method": false, "net_moment_μB_per_formula_unit": 0.0, "dimensions_of_bonding": 3, "is_polar": false, "nearest_neighbours_Å": {"Se–O": 1.62, "Ce–O": 2.37, "Cs–O": 3.33}, "neighbours": {"Cs": "12 O (6 at 3.33 and 6 at 3.55 Å)", "Ce": "6 O at 2.37 Å [CeO₆ octahedron, angles 85 to 95°]", "Se": "4 O (1 at 1.62 and 3 at 1.65 Å) [SeO₄ tetrahedron]", "O1": "1 Se at 1.62 Å and 3 Cs at 3.33 Å", "O2": "1 Se at 1.65 Å, 1 Ce at 2.37 Å and 1 Cs at 3.55 Å"}, "lowest_mixture_of_other_formulas": [{"formula": "Ce(SeO3)(SeO4)", "space_group": "P2_1/c", "share_of_atoms": 0.625, "formation_energy_eV_per_atom": -1.614, "structure_is_by_analogy": true}, {"formula": "Cs2SeO4", "space_group": "Pnma", "share_of_atoms": 0.292, "formation_energy_eV_per_atom": -1.561, "structure_is_from": "the Materials Project"}, {"formula": "CeO2", "space_group": "Fm-3m", "share_of_atoms": 0.062, "formation_energy_eV_per_atom": -3.718, "structure_is_from": "the Materials Project"}, {"formula": "O2", "space_group": "C2/m", "share_of_atoms": 0.021, "formation_energy_eV_per_atom": -0.028, "structure_is_from": "the Materials Project"}], "energy_above_that_mixture_meV_per_atom": 28}, "notes_on_the_results": {"notes": ["The lowest orders that were compared lie within 1 meV per magnetic atom of each other, so in this method the crystal would order only below about 10 K, if at all, unless other pairs of spins couple more strongly.", "Through its 6 O, Ce shares corners with 6 Se. Through its 4 O, Se shares corners with 3 Ce. That count leaves out Cs.", "The magnetic order is undecided, since the lowest states are too close to rank with confidence.", "Beside the open 4f shell of trivalent Ce, the gap in r²SCAN usually opens at the 4f levels, and one of this size was typically a third of HSE06's in our tests."]}, "run_times": {"relaxation_and_ground_state": ["The learned potential PET-MAD, first guess at the structure, which DFT may not use (12 atoms): 17 s on 4 vCPUs (AMD EPYC).", "r²SCAN single point, 2 runs (12 atoms, spin-polarised): 66 s (4×4×4 k-mesh, light settings) and 68 s (48 k-points) on 4 vCPUs (Intel Xeon).", "r²SCAN single point, 2 runs (24 atoms, spin-polarised): 90 s (32 k-points, light settings) and 2.5 min (98 k-points) on 16 vCPUs (Intel Xeon).", "r²SCAN relaxation, 2 runs (12 atoms, spin-polarised): 34 s (48 k-points, 4 steps) and 4.1 min (192 k-points, 9 steps) on 16 vCPUs (Intel Xeon).", "r²SCAN single point, 2 runs (12 atoms, 48 k-points, light settings): 10 s and 11 s (spin-polarised) on 4 vCPUs (Intel Xeon).", "r²SCAN single point, 3 runs (spin-polarised): from 12 s (12 atoms, 196 k-points) to 23 s (24 atoms, 32 k-points, light settings) on 16 vCPUs (Intel Xeon), summing to 53 s.", "r²SCAN single point with band energies, 2 runs (24 atoms, 98 k-points, spin-polarised): 60 s (bands at 41 k-points) and 61 s (bands at 26 k-points) on 16 vCPUs (AMD EPYC).", "Together these used 3.3 vCPU-hours."]}}